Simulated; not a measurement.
{"series": "Ge in place of Cu at the grain boundaries of CuAl2 (θ phase)", "what_changes": "the boundary", "about": "These values are gathered from the members' own records, and the series may have further members that aren't given here. A pair of members is compared in the methods that have both. The methods disagree on it if two put it in opposite orders, each by more than any stated margin, and it's otherwise too close to tell if one is within that margin. Signs are counted likewise. A percentage is null where the mean size is within the margin. Agreement between methods doesn't show that they're right.", "quantities": [{"quantity": "segregation energy, in eV: the guest's lowest form at the boundary less its lowest in the bulk, so negative where it's bound", "methods_and_checks": ["r²SCAN relaxations, from a learned potential's search, with the other methods as single points on those structures, scaled to their own lattices. They're at 0 K, with one guest in a small periodic cell. A guest is kept to its named sort of site, in the bulk too, though it may prefer another. In our tests on 6 cases in conducting compounds, twice the area moved the lowest segregation energy by 0.03 eV on average (3% of the mean size, and at most 0.05 eV), and the change in the work of separation by 0.02 eV on average (2% of the mean size, and at most 0.03 eV). Harder searches on other potentials found a form over 0.05 eV lower, in the bulk or at the boundary, in 1 of 20 random cases, and on the faces in 1 of 20. The wider cells were of NiAl, RuAl and TiN, the searches were in those, ZrN and TaN, and neither had a silicide or an antisite. Too few measurements could be compared to pass or fail our segregation energies in conducting compounds. Against the only one, a loosely measured free energy in NiAl, r²SCAN bound the guest too strongly, by 438% of the measured size."], "members": [{"member": "(101)[010] symmetric tilt boundary", "r²SCAN": -0.08, "PBEsol": -0.03, "RPBE": -0.07}, {"member": "(112)[1-10] symmetric tilt boundary", "r²SCAN": -0.05, "PBEsol": -0.02, "RPBE": -0.02}, {"member": "Σ5 (310)[001] symmetric tilt boundary", "r²SCAN": -0.11, "PBEsol": -0.03, "RPBE": -0.04}, {"member": "(211) twin boundary", "r²SCAN": -0.19, "PBEsol": -0.21, "RPBE": -0.18}], "agreement": {"margin": 0.05, "all methods": {"on_each_member's_sign": {"agree": 1, "disagree": 0, "too_close_to_tell": 3}, "on_each_pair's_order": {"agree": 3, "disagree": 0, "too_close_to_tell": 3}}, "PBEsol against r²SCAN": {"on_each_member's_sign": {"agree": 1, "disagree": 0, "too_close_to_tell": 3}, "on_each_pair's_order": {"agree": 3, "disagree": 0, "too_close_to_tell": 3}, "mean_difference": 0.035, "mean_absolute_difference_as_percent_of_the_mean_size": 41.9, "mean_absolute_difference_in_changes_between_members_as_percent_of_their_mean_size": 71.1}, "RPBE against r²SCAN": {"on_each_member's_sign": {"agree": 2, "disagree": 0, "too_close_to_tell": 2}, "on_each_pair's_order": {"agree": 3, "disagree": 0, "too_close_to_tell": 3}, "mean_difference": 0.03, "mean_absolute_difference_as_percent_of_the_mean_size": 27.9, "mean_absolute_difference_in_changes_between_members_as_percent_of_their_mean_size": 44.4}}}, {"quantity": "change in the ideal work of separation, in eV for each guest, when the boundary is parted into two free faces, with the guest in its lowest form on or just under either face", "methods_and_checks": ["r²SCAN relaxations, from a learned potential's search, with the other methods as single points on those structures, scaled to their own lattices. They're at 0 K, with one guest in a small periodic cell. A guest is kept to its named sort of site, in the bulk too, though it may prefer another. In our tests on 6 cases in conducting compounds, twice the area moved the lowest segregation energy by 0.03 eV on average (3% of the mean size, and at most 0.05 eV), and the change in the work of separation by 0.02 eV on average (2% of the mean size, and at most 0.03 eV). Harder searches on other potentials found a form over 0.05 eV lower, in the bulk or at the boundary, in 1 of 20 random cases, and on the faces in 1 of 20. The wider cells were of NiAl, RuAl and TiN, the searches were in those, ZrN and TaN, and neither had a silicide or an antisite. Too few measurements could be compared to pass or fail our changes to cohesion in conducting compounds. r²SCAN had the right sign for 0 of 2 guests that mechanical tests find to strengthen NiAl's boundaries, or for 2 of 2 with the guest left where the cut finds it. No other compound was checked."], "members": [{"member": "(101)[010] symmetric tilt boundary", "r²SCAN": -1.06, "PBEsol": -0.94, "RPBE": -0.87}, {"member": "(112)[1-10] symmetric tilt boundary", "note": "A form on the faces that relaxed about 0.1 eV lower isn't counted, since in it the guest or a host's atom moved to the other element's site. So its faces are metastable, and the value of a guest that disturbs them is unsure by up to about 0.7 eV.", "r²SCAN": -1.23, "PBEsol": -1.1, "RPBE": -1.03}, {"member": "Σ5 (310)[001] symmetric tilt boundary", "r²SCAN": -1.36, "PBEsol": -1.26, "RPBE": -1.16}, {"member": "(211) twin boundary", "r²SCAN": -1.36, "PBEsol": -1.17, "RPBE": -1.12}], "agreement": {"margin": 0.05, "all methods": {"on_each_member's_sign": {"agree": 4, "disagree": 0}, "on_each_pair's_order": {"agree": 5, "disagree": 0, "too_close_to_tell": 1}}, "PBEsol against r²SCAN": {"on_each_member's_sign": {"agree": 4, "disagree": 0}, "on_each_pair's_order": {"agree": 5, "disagree": 0, "too_close_to_tell": 1}, "mean_difference": 0.135, "mean_absolute_difference_as_percent_of_the_mean_size": 10.8, "mean_absolute_difference_in_changes_between_members_as_percent_of_their_mean_size": 27.2}, "RPBE against r²SCAN": {"on_each_member's_sign": {"agree": 4, "disagree": 0}, "on_each_pair's_order": {"agree": 5, "disagree": 0, "too_close_to_tell": 1}, "mean_difference": 0.208, "mean_absolute_difference_as_percent_of_the_mean_size": 16.6, "mean_absolute_difference_in_changes_between_members_as_percent_of_their_mean_size": 14.6}}}]}